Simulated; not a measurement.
{"title": "On NiF₂(110), one Ni atom takes 2 acac in exchange for the surface's halide", "sort": "ligand exchange", "process": "A model of a step in thermal atomic layer etching. Materials and reagents are varied systematically, so this pair needn't be a known or workable etch.", "surface": "NiF₂(110). The reacting atom is one of the top Ni atoms, chosen for its low coordination. It starts with 5 F as neighbours, of which no F is terminal.", "notation": "Each energy is that of its equation's right side less the left, so it's negative where energy is released. What isn't in square brackets is a gas. acac is acetylacetonate.", "series": [{"series": "On fluorides and fluorinated surfaces, a metal atom takes 2 acac in exchange for the surface's halide", "what_changes": "the surface", "here": "NiF₂(110)"}, {"series": "On the (110) face of a rutile difluoride, a metal atom takes 2 acac in exchange for the surface's halide", "what_changes": "the compound", "here": "NiF₂"}, {"series": "On NiF₂(110), one Ni atom takes 2 of an anionic ligand in exchange for the surface's halide", "what_changes": "the ligand", "here": "acac"}, {"series": "On NiF₂(110), one Ni atom takes one acac after another", "what_changes": "their number", "here": 2}, {"series": "On fluorides and fluorinated surfaces, a metal atom takes as many acac as its valence", "what_changes": "the surface", "here": "NiF₂(110)"}], "method": {"slab": "The slab was cut from the crystal, at r²SCAN+rVV10's lattice, as a stoichiometric and nonpolar one whose ending the learned potential PET-MAD chose. Both its sides were relaxed in r²SCAN+rVV10 before its lowest atoms were held. Its ions start in high spin, in an antiferromagnetic order. The searches for lower electronic states keep that order, and no Hubbard U is used. For this record DFT relaxed all but the 30 held atoms of the slab's 108 (Ni₃₆F₇₂), in a periodic cell of 11.26 by 11.26 Å at 109° (1.20 nm²) that is 30 Å high.", "dft": "Plane-wave PAW DFT in our DFT code, with a cutoff of 570 eV (around which the plane waves fade out), the Γ point alone, Gaussian smearing of 0.02 eV and a dipole correction. Each gas is one molecule in a box, at the same cutoff. Structures were converged on r²SCAN+rVV10's own forces, to 0.03 eV/Å unless a doubt says otherwise, by our optimiser, in which a learned potential only chooses the next point. Each energy is then a single point with a search for lower electronic states, magnetic ones included. The values in HSE06-D3(BJ), rev-vdW-DF2, RPBE and ωB97M-V are such single points on r²SCAN+rVV10's structures, and not those methods' own minima or saddles. RPBE has no dispersion term, so can put a state that dispersion binds, as it does a large adsorbed molecule, far too high.", "search": "Each changed surface was searched with the potential PET-MAD-S 1.6, learned from r²SCAN without spin, with D3(BJ) added, in 144 to 528 relaxations from random starts, short hot dynamics, ligands placed anew and hops of anions. That potential was shown Mg in place of Ni, and Zn for the reacting atom. The lowest forms were then annealed and ranked again by a second learned potential, for further starts. Only forms in which every ligand is whole and bonded to the reacting atom, and no other metal atom has moved by over 1.6 Å, were counted. Those counts include a deeper search, from new starts and with more moves of anions, for the surface with 2 acac on its Ni atom and 2 F fewer and the surface without its Ni atom and 2 F. The vacancy was also searched without the limit on moves. More starts were then made from these states' forms and their relatives' (with other ligands, or more or fewer, on this slab or a like one), and most were first relaxed and ranked with a second learned potential. Such a start led DFT to the given form of [the surface with 2 acac on its Ni atom and 2 F fewer] and [the surface without its Ni atom and 2 F]. This record's counts and times leave out that ranking, and the starts that weren't kept. Molecules' shapes and spins were searched with the learned potential OrbMol-v2. DFT relaxed the lowest one or few of each, and its own lowest is given. A lower form may exist.", "crystal": "The bulk crystal is NiF₂ in the space group P4_2/mnm, relaxed in r²SCAN+rVV10, with a 5×5×7 mesh of k-points. It starts as an antiferromagnet, and its largest moment in μB ends at 1.8 in HSE06-D3(BJ), 1.6 in RPBE, 1.6 in rev-vdW-DF2, 1.7 in r²SCAN+rVV10 and 1.8 in ωB97M-V."}, "known_errors": ["This sort missed our check against the temperatures at which chlorosilanes and TiCl₄ begin to etch fluoride powders, which tests only an order. Over 17 cases, the energy of an atom's whole removal from one flat face in r²SCAN+rVV10 put 28 of 38 like pairs (74%) in the measured order, where the mark was 75% and chance gives 50%. Those cases rest on seven slabs, and no other ligand or sort of surface was tested.", "A search with twice the effort and another seed led DFT to a form of one of the changed surfaces over 0.1 eV lower in 11 of 46 repeated cases (by up to 1.33 eV). Those repeats were made without any deeper search. On halides, slabs with 1.5 to 2.1 times the atoms changed 12 cases' energies by 0.076 eV on average (2.1% of their mean size), and by at most 0.22. VASP, on the same structures and where it found the same total moments, changed 26 cases' energies by 0.035 eV on average (1.3% of their mean size), and by at most 0.18. A finer k-mesh changed 24 cases' energies by 0.007 eV on average (0.2% of their mean size), and by at most 0.08.", "With two or more ligands on the atom, one search alone can miss a far lower form. ", "Molecules and crystals passed our check of the changes between like cases, against measured or tabulated enthalpies, which include the vibrations that these energies lack. r²SCAN+rVV10's mean errors, with their shares of the enthalpies' mean size, were 0.17 eV (5%) for 19 sublimations of halides, 0.10 eV (9%) for 13 gaseous dimers and adducts, 0.31 eV (33%) for 9 gas reactions that each exchange two to four F for Cl (half of it from InF₃ alone) and 0.33 eV (35%) for 4 reactions that form gaseous acetylacetonates. In the first two groups its values mostly lie above the enthalpies. On r²SCAN+rVV10's structures the four shares were 4, 8, 50 and 52% in HSE06-D3(BJ); 11, 10, 39 and 46% in rev-vdW-DF2; 43, 42, 41 and 53% in RPBE; 4, 5, 35 and 24% in ωB97M-V.", "Energies are electronic ones, extrapolated to no smearing, with no zero-point, thermal or entropy terms and no spin–orbit coupling. They hold for this slab and coverage, and the slab's size wasn't varied for this case.", "These are differences between minima. No barrier was calculated, nor any decomposition of the ligands, and each gas is the one written molecule, though some would condense or form larger ones."], "values": [{"quantity": "energy to take up the last ligand from its acid", "definition": "[the surface with 1 acac on its Ni atom and 1 F fewer] + Hacac → [the surface with 2 acac on its Ni atom and 2 F fewer] + HF", "eV": {"r²SCAN+rVV10": -0.28, "HSE06-D3(BJ)": 0.02, "rev-vdW-DF2": -0.19, "RPBE": 1.45}, "agreement": "The 3 methods with dispersion lie on both sides of zero, and span 0.30 eV, or 107% of r²SCAN+rVV10's value. RPBE, without dispersion, has the opposite sign to r²SCAN+rVV10."}, {"quantity": "energy for the atom to leave with its ligands", "definition": "[the surface with 2 acac on its Ni atom and 2 F fewer] → [the surface without its Ni atom and 2 F] + Ni(acac)₂", "eV": {"r²SCAN+rVV10": 4.64, "HSE06-D3(BJ)": 4.16, "rev-vdW-DF2": 2.77, "RPBE": -0.43}, "agreement": "The 3 methods with dispersion agree on the sign, and span 1.87 eV, or 40% of r²SCAN+rVV10's value. RPBE, without dispersion, has the opposite sign to r²SCAN+rVV10."}, {"quantity": "energy for the atom to leave as its plain halide", "definition": "[the starting surface] → [the surface without its Ni atom and 2 F] + NiF₂", "eV": {"r²SCAN+rVV10": 5.49, "HSE06-D3(BJ)": 5.05, "rev-vdW-DF2": 3.97, "RPBE": 2.62, "ωB97M-V": 5.47}, "agreement": "The 4 methods with dispersion agree on the sign, and span 1.52 eV, or 28% of r²SCAN+rVV10's value. RPBE, without dispersion, has the same sign as r²SCAN+rVV10."}, {"quantity": "energy of the whole removal from this site", "definition": "[the starting surface] + 2 Hacac → [the surface without its Ni atom and 2 F] + Ni(acac)₂ + 2 HF", "eV": {"r²SCAN+rVV10": 3.64, "HSE06-D3(BJ)": 3.55, "rev-vdW-DF2": 1.97, "RPBE": 1.22, "ωB97M-V": 3.89}, "agreement": "The 4 methods with dispersion agree on the sign, and span 1.92 eV, or 53% of r²SCAN+rVV10's value. RPBE, without dispersion, has the same sign as r²SCAN+rVV10."}, {"quantity": "energy of the vacancy's healing", "definition": "[the surface without its Ni atom and 2 F] → [the surface without its Ni atom and 2 F, with its other metal atoms free to change sites]", "eV": {"HSE06-D3(BJ)": -0.96, "rev-vdW-DF2": -0.67, "RPBE": -0.61, "ωB97M-V": -1.03}}, {"quantity": "energy of the whole removal from the bulk crystal", "definition": "[one Ni atom's share of the bulk crystal] + 2 Hacac → Ni(acac)₂ + 2 HF", "eV": {"r²SCAN+rVV10": 1.68, "HSE06-D3(BJ)": 1.74, "rev-vdW-DF2": 0.44, "RPBE": 0.13, "ωB97M-V": 1.9}, "agreement": "The 4 methods with dispersion agree on the sign, and span 1.46 eV, or 87% of r²SCAN+rVV10's value. RPBE, without dispersion, has the same sign as r²SCAN+rVV10."}, {"quantity": "energy to take up the last ligand from another reagent", "definition": "[the surface with 1 acac on its Ni atom and 1 F fewer] + Sn(acac)₂ → [the surface with 2 acac on its Ni atom and 2 F fewer] + SnF(acac)", "eV": {"r²SCAN+rVV10": -0.51, "HSE06-D3(BJ)": -0.21, "rev-vdW-DF2": -0.46, "RPBE": 0.89}, "agreement": "The 3 methods with dispersion agree on the sign, and span 0.30 eV, or 59% of r²SCAN+rVV10's value. RPBE, without dispersion, has the opposite sign to r²SCAN+rVV10."}, {"quantity": "energy of the whole removal from this site by that reagent", "definition": "[the starting surface] + 2 Sn(acac)₂ → [the surface without its Ni atom and 2 F] + Ni(acac)₂ + 2 SnF(acac)", "eV": {"r²SCAN+rVV10": 3.19, "HSE06-D3(BJ)": 3.09, "rev-vdW-DF2": 1.44, "RPBE": 0.09, "ωB97M-V": 3.59}, "agreement": "The 4 methods with dispersion agree on the sign, and span 2.15 eV, or 67% of r²SCAN+rVV10's value. RPBE, without dispersion, has the same sign as r²SCAN+rVV10."}], "notes": ["With 2 acac, a form with a ligand on a neighbouring atom may lie lower.", "For Ni(acac)₂, a form whose total moment is 2 μB larger lies only 0.26 eV higher in r²SCAN+rVV10. The other methods didn't calculate it.", "In rev-vdW-DF2 a slab has next to no gap where r²SCAN+rVV10 gives it one, so those values are less sure.", "The energies of leaving and removal are to the vacancy at the atom's own site. Adding the energy of healing gives them once its neighbours have moved.", "HSE06-D3(BJ)'s values are less sure, since the program warned of the surface without its Ni atom and 2 F (dispersion reference change)."], "states": {"about": "All of these are r²SCAN+rVV10's, unless a key names another method. An atom's number is its place in the cell, and a bonded neighbour is any atom within about 1.3 times the sum of the covalent radii. Atoms' moments are Hirshfeld's. A slab's gap and edges are those of the whole thin slab at its k-points, surface states and underside included, so they aren't the material's own. Where a molecule has no bound empty level, its LUMO is a state of its box. The dipole is the whole cell's, and is positive where its positive end is on top. Numbers differ from state to state. Positions are those of the reacting atom, its ligands and their bonded neighbours, or of the atoms around a vacancy, with the vacuum along +z.", "each": [{"state": "the starting surface", "formula": "Ni₃₆F₇₂", "bonded_neighbours_Å": {"Ni36": "F79 1.94, F92 1.97, F89 1.97, F96 1.97, F82 1.97"}, "bonds_that_tie_it_to_the_surface_Å": {"Ni36": [1.94, 1.97, 1.97, 1.97, 1.97]}, "bader_charges_e": {"Ni36": 1.47}, "moments_muB": {"cell": 0.0, "Ni36": 1.75, "sizes on the other Ni": "1.72 to 1.75"}, "gap_eV": {"r²SCAN+rVV10": 1.68, "HSE06-D3(BJ)": 4.32}, "band_edges_from_the_vacuum_eV": {"r²SCAN+rVV10": {"highest_filled": -7.09, "lowest_empty": -5.41}, "HSE06-D3(BJ)": {"highest_filled": -8.61, "lowest_empty": -4.3}}, "dipole_e_Å": 0.01, "positions_Å": "Ni36 -0.57 4.46 13.76; F79 -0.59 4.43 11.82; F82 -2.53 4.34 13.92; F89 1.39 4.58 13.86; F92 -1.09 6.36 13.86; F96 -0.04 2.57 13.92"}, {"state": "the surface with 1 acac on its Ni atom and 1 F fewer", "formula": "Ni₃₆C₅H₇O₂F₇₁", "other_starts_relaxed_by_dft_lie_higher_by_eV": [0.0, 0.14, 0.14], "bonded_neighbours_Å": {"Ni36": "O108 1.93, F79 2.02, F92 2.02, F89 2.02, F96 2.03, F82 2.03"}, "bonds_that_tie_it_to_the_surface_Å": {"Ni36": [2.02, 2.02, 2.02, 2.03, 2.03]}, "ligands'_bonds_to_metal_atoms_Å": ["acac: O108–Ni36 1.93, O114–Ni25 2.00, O114–Ni27 2.00"], "rise_from_its_starting_place_Å": 0.1, "bader_charges_e": {"Ni36": 1.48, "O108": -1.23, "O114": -1.25, "sum over the ligands": -0.63}, "moments_muB": {"cell": 0.0, "Ni36": 1.73, "sizes on the other Ni": "1.72 to 1.75"}, "gap_eV": {"r²SCAN+rVV10": 1.57, "HSE06-D3(BJ)": 3.41}, "dipole_e_Å": 0.8}, {"state": "the surface with 2 acac on its Ni atom and 2 F fewer", "formula": "Ni₃₆C₁₀H₁₄O₄F₇₀", "other_starts_relaxed_by_dft_lie_higher_by_eV": [0.6, 0.6, 1.34], "bonded_neighbours_Å": {"Ni36": "O121 1.94, F88 1.97, F95 1.99, F91 2.02, F79 2.04"}, "bonds_that_tie_it_to_the_surface_Å": {"Ni36": [1.97, 1.99, 2.02, 2.04]}, "ligands'_bonds_to_metal_atoms_Å": ["acac: O107–Ni21 2.10, O107–Ni30 2.03, O107–Ni36 2.25, O113–Ni19 2.03, O113–Ni21 2.01", "acac: O121–Ni36 1.94, O127–Ni35 1.93"], "rise_from_its_starting_place_Å": 0.18, "bader_charges_e": {"Ni36": 1.46, "O107": -1.22, "O113": -1.22, "O121": -1.25, "O127": -1.25, "sum over the ligands": -1.22}, "moments_muB": {"cell": 0.0, "Ni36": 1.72, "sizes on the other Ni": "1.71 to 1.75"}, "gap_eV": {"r²SCAN+rVV10": 1.15, "HSE06-D3(BJ)": 2.71}, "band_edges_from_the_vacuum_eV": {"r²SCAN+rVV10": {"highest_filled": -5.04, "lowest_empty": -3.89}, "HSE06-D3(BJ)": {"highest_filled": -5.49, "lowest_empty": -2.78}}, "dipole_e_Å": 1.12, "positions_Å": "Ni19 -1.16 0.94 13.82; Ni21 -3.69 2.77 13.87; Ni30 -3.00 6.32 13.77; Ni35 1.94 2.75 13.87; Ni36 -0.43 4.55 13.94; F79 -0.65 4.40 11.91; F88 1.51 4.68 13.60; F91 -1.04 6.45 13.66; F95 -0.07 2.60 13.87; O107 -2.62 4.46 14.49; C108 -2.74 4.57 15.81; C109 -3.12 5.93 16.31; C110 -2.55 3.53 16.69; C111 -2.17 2.24 16.30; C112 -1.39 1.37 17.21; O113 -2.45 1.81 15.12; H114 -2.54 6.73 15.81; H115 -2.91 6.04 17.37; H116 -4.19 6.07 16.14; H117 -2.51 3.78 17.74; H118 -1.49 1.68 18.24; H119 -0.34 1.47 16.91; H120 -1.66 0.32 17.08; O121 -0.22 4.88 15.84; C122 0.57 5.30 16.75; C123 0.08 6.49 17.53; C124 1.77 4.71 17.17; C125 2.37 3.54 16.69; C126 3.68 3.10 17.30; O127 1.89 2.78 15.80; H128 0.89 6.98 18.08; H129 -0.38 7.22 16.86; H130 -0.67 6.17 18.26; H131 2.30 5.23 17.95; H132 4.46 3.21 16.55; H133 3.95 3.68 18.18; H134 3.61 2.04 17.56"}, {"state": "Hacac", "formula": "C₅H₈O₂", "bonded_neighbours_Å": {"H1": "O8 1.03"}, "bader_charges_e": {"H1": 0.65, "O8": -1.2}}, {"state": "HF", "formula": "HF", "bonded_neighbours_Å": {"H1": "F2 0.92"}, "bader_charges_e": {"H1": 0.72, "F2": -0.72}}, {"state": "the surface without its Ni atom and 2 F", "formula": "Ni₃₅F₇₀", "other_starts_relaxed_by_dft_lie_higher_by_eV": [0.14, 0.14, 0.57], "bonded_neighbours_Å": {"F78": "Ni16 1.91, Ni18 1.91", "F91": "Ni27 1.89, Ni30 1.90", "F88": "Ni25 1.89, Ni35 1.90", "F81": "Ni21 1.89, Ni30 1.90", "F95": "Ni19 1.89, Ni35 1.90", "Ni27": "F91 1.89, F98 1.91, F92 1.96, F89 2.01, F90 2.06", "Ni25": "F88 1.89, F97 1.91, F86 1.96, F89 2.01, F87 2.06", "Ni21": "F81 1.89, F96 1.91, F83 1.96, F80 2.01, F82 2.06"}, "moments_muB": {"cell": -2.0, "sizes on the other Ni": "1.72 to 1.76"}, "gap_eV": {"r²SCAN+rVV10": 1.38, "HSE06-D3(BJ)": 4.0}, "dipole_e_Å": 0.45, "positions_Å": "Ni21 -3.81 2.78 13.78; Ni25 2.66 6.13 13.78; Ni27 -0.04 8.06 13.78; F78 -0.59 4.43 11.79; F81 -2.70 4.29 13.97; F88 1.55 4.61 13.94; F91 -1.11 6.51 13.94; F95 -0.04 2.39 13.97"}, {"state": "Ni(acac)₂", "formula": "NiC₁₀H₁₄O₄", "other_starts_relaxed_by_dft_lie_higher_by_eV": [0.26], "bonded_neighbours_Å": {"Ni1": "O2 1.83, O22 1.83, O8 1.83, O16 1.83"}, "bader_charges_e": {"Ni1": 1.12, "O2": -1.15, "O8": -1.15, "O16": -1.15, "O22": -1.15}, "homo_lumo_gap_eV": {"r²SCAN+rVV10": 2.27, "HSE06-D3(BJ)": 4.25}, "positions_Å": "Ni1 9.99 9.51 11.00; O2 8.49 8.48 10.81; C3 7.89 8.23 9.72; C4 6.68 7.36 9.86; C5 8.28 8.70 8.46; C6 9.40 9.51 8.29; C7 9.79 9.99 6.93; O8 10.17 9.90 9.23; H9 6.19 7.17 8.91; H10 5.97 7.83 10.54; H11 6.97 6.41 10.32; H12 7.70 8.42 7.60; H13 9.11 9.63 6.16; H14 10.80 9.66 6.70; H15 9.80 11.09 6.92; O16 11.50 10.53 11.20; C17 12.10 10.78 12.29; C18 13.31 11.66 12.15; C19 11.71 10.31 13.54; C20 10.59 9.50 13.72; C21 10.20 9.01 15.08; O22 9.82 9.11 12.78; H23 13.02 12.61 11.69; H24 13.80 11.84 13.10; H25 14.02 11.18 11.46; H26 12.29 10.59 14.41; H27 9.19 9.34 15.31; H28 10.19 7.92 15.09; H29 10.88 9.37 15.85"}, {"state": "NiF₂", "formula": "NiF₂", "bonded_neighbours_Å": {"Ni1": "F3 1.70, F2 1.70"}, "bader_charges_e": {"Ni1": 1.26, "F3": -0.63}, "moments_muB": {"molecule": 2.0, "Ni1": 1.64, "F2": 0.18, "F3": 0.18}}, {"state": "the surface without its Ni atom and 2 F, with its other metal atoms free to change sites", "formula": "Ni₃₅F₇₀", "other_starts_relaxed_by_dft_lie_higher_by_eV": [0.0], "bonded_neighbours_Å": {"Ni27": "F91 1.92, F78 1.94, F81 1.98, F99 1.99, F97 2.00", "F78": "Ni27 1.94, Ni16 2.00, Ni18 2.00", "F91": "Ni27 1.92, Ni30 1.92", "F81": "Ni30 1.97, Ni27 1.98, Ni21 2.00", "Ni35": "F74 1.94, F85 1.96, F99 1.96, F93 1.99, F97 1.99", "Ni19": "F95 1.92, F98 1.96, F80 2.02, F94 2.04, F64 2.05, F99 2.05", "Ni25": "F89 1.89, F88 1.92, F86 1.97, F87 2.02, F97 2.03", "F88": "Ni25 1.92, Ni23 1.96"}, "moments_muB": {"cell": -2.0, "sizes on the other Ni": "1.72 to 1.77"}, "gap_eV": {"r²SCAN+rVV10": 1.51, "HSE06-D3(BJ)": 4.19}, "dipole_e_Å": 0.5}, {"state": "Sn(acac)₂", "formula": "SnC₁₀H₁₄O₄", "bonded_neighbours_Å": {"Sn1": "O8 2.15, O22 2.15, O2 2.26, O16 2.26"}, "bader_charges_e": {"Sn1": 1.45, "O22": -1.25}}, {"state": "SnF(acac)", "formula": "SnC₅H₇O₂F", "bonded_neighbours_Å": {"Sn1": "F2 1.96, O9 2.13, O3 2.13"}, "bader_charges_e": {"Sn1": 1.44, "F2": -0.76, "O9": -1.25}}]}, "run_times": ["r²SCAN+rVV10 relaxation in our DFT code, with the learned potential PET-MAD choosing the steps, 15 runs (105 to 134 atoms): 204 to 1,132 s each on 16 vCPUs (AMD EPYC, AMD EPYC 9755, Intel Xeon, Intel Xeon Platinum 8488C).", "r²SCAN+rVV10 single point in our DFT code, with a search for lower electronic states, 15 runs (105 to 134 atoms): 140 to 582 s each on 16 vCPUs (AMD EPYC, AMD EPYC 9755, Intel Xeon, Intel Xeon 6975P-C).", "search for low forms with the learned potential PET-MAD and D3(BJ), 8 runs (105 to 134 atoms): 1,468 to 3,663 s each on 16 vCPUs (AMD EPYC, Intel Xeon).", "rev-vdW-DF2 single point in our DFT code, with a search for lower electronic states, 5 runs (105 to 134 atoms): 124 to 277 s each on 16 vCPUs (AMD EPYC, AMD EPYC 9755, Intel Xeon).", "RPBE single point in our DFT code, with a search for lower electronic states, 5 runs (105 to 134 atoms): 66 to 189 s each on 16 vCPUs (AMD EPYC 9755, AMD EPYC 9R45, Intel Xeon).", "HSE06-D3(BJ) single point in our DFT code, with a search for lower electronic states, 3 runs (105 to 121 atoms): 355 to 1,352 s each on 16 vCPUs (AMD EPYC, Intel Xeon).", "ωB97M-V single point in our DFT code, with a search for lower electronic states, 3 runs (105 to 121 atoms): 1,122 to 6,798 s each on 16 vCPUs (AMD EPYC, Intel Xeon).", "anneals by molecular dynamics, and relaxations with a learned potential, and not DFT, 4 runs (105 to 134 atoms): 107 to 198 s each on one shared H100.", "HSE06-D3(BJ) single point in our DFT code, with a search for lower electronic states, 2 runs (105 to 134 atoms): 24 s each on one H100.", "search for a molecule's low forms with the learned potential OrbMol-v2, 6 runs (2 to 29 atoms): 16 to 1,037 s each on 8 vCPUs (AMD EPYC).", "r²SCAN+rVV10 relaxation of a molecule in our DFT code, with the learned potential OrbMol-v2 choosing the steps, 8 runs (2 to 29 atoms): 12 to 1,921 s each on 16 vCPUs (AMD EPYC).", "r²SCAN+rVV10 single point of a molecule in our DFT code, with a search for lower electronic states, 4 runs (2 to 16 atoms): 32 to 92 s each on 8 vCPUs (AMD EPYC).", "rev-vdW-DF2 single point of a molecule in our DFT code, with a search for lower electronic states, 4 runs (2 to 16 atoms): 18 to 34 s each on 8 vCPUs (AMD EPYC).", "RPBE single point of a molecule in our DFT code, with a search for lower electronic states, 4 runs (2 to 16 atoms): 9 to 20 s each on 8 vCPUs (AMD EPYC).", "HSE06-D3(BJ) single point of a molecule in our DFT code, with a search for lower electronic states, 4 runs (3 to 29 atoms): 13 to 19 s each on one H200.", "ωB97M-V single point of a molecule in our DFT code, with a search for lower electronic states, 4 runs (3 to 29 atoms): 18 to 29 s each on one H200.", "HSE06-D3(BJ) single point of a molecule in our DFT code, with a search for lower electronic states (2 atoms): 19 s on 8 vCPUs (AMD EPYC).", "ωB97M-V single point of a molecule in our DFT code, with a search for lower electronic states (2 atoms): 66 s on 8 vCPUs (AMD EPYC).", "ωB97M-V single point in our DFT code, with a search for lower electronic states (105 atoms): 47 s on one H100.", "r²SCAN+rVV10 single point of a molecule in our DFT code, with a search for lower electronic states, 3 runs (29 atoms): 47 to 143 s each on 16 vCPUs (AMD EPYC).", "rev-vdW-DF2 single point of a molecule in our DFT code, with a search for lower electronic states, 2 runs (29 atoms): 32 to 65 s each on 16 vCPUs (AMD EPYC).", "RPBE single point of a molecule in our DFT code, with a search for lower electronic states, 2 runs (29 atoms): 17 to 30 s each on 16 vCPUs (AMD EPYC).", "HSE06-D3(BJ) single point of a molecule in our DFT code, with a search for lower electronic states (29 atoms): 38 s on one H100.", "ωB97M-V single point of a molecule in our DFT code, with a search for lower electronic states (29 atoms): 172 s on one H100.", "r²SCAN+rVV10 single point of the bulk crystal in our DFT code, with a search for lower electronic states (6 atoms): 13 s on 16 vCPUs (Intel Xeon).", "rev-vdW-DF2 single point of the bulk crystal in our DFT code, with a search for lower electronic states (6 atoms): 5 s on 16 vCPUs (AMD EPYC).", "RPBE single point of the bulk crystal in our DFT code, with a search for lower electronic states (6 atoms): 11 s on 16 vCPUs (AMD EPYC).", "HSE06-D3(BJ) single point of the bulk crystal in our DFT code, with a search for lower electronic states (6 atoms): 12 s on one H100.", "ωB97M-V single point of the bulk crystal in our DFT code, with a search for lower electronic states (6 atoms): 13 s on one H100."]}